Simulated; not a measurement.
{"series": "The size of Pd on a site of Ni in metals", "what_changes": "the host", "about": "These values are gathered from the members' own records, and the series may have further members that aren't given here. A pair of members is compared in the methods that have both. The methods disagree on it if two put it in opposite orders, each by more than any stated margin, and it's otherwise too close to tell if one is within that margin. Signs are counted likewise. A percentage is null where the mean size is within the margin. Agreement between methods doesn't show that they're right.", "quantities": [{"quantity": "the relaxation volume, in Å³", "methods_and_checks": ["Plane-wave PAW DFT, from supercells' stresses, with each method on its own lattice. On about 4×4×4 k-points the main method (PBEsol, or RPBE in Fe, Co and Ni) missed 63 measured volumes of solutes and vacancies in elemental metals by just over 25% of their mean size on average, with every clear sign right, which narrowly fails a mark that was set beforehand. It was worst in iron and for both vacancies that were checked, whose contractions came out about twice the measured ones. No compound was checked. The series' departures from straight lines depend on the k-mesh, and are unsure."], "members": [{"member": "B2 NiAl", "PBEsol": 5.2, "r²SCAN": 5.4, "RPBE": 5.4}, {"member": "fluorite-type NiSi2", "PBEsol": 8.5, "r²SCAN": 9.1, "RPBE": 9.0}, {"member": "orthorhombic NiSi", "PBEsol": 6.1, "r²SCAN": 6.3, "RPBE": 6.3}], "agreement": {"margin": 0.7, "all methods": {"on_each_member's_sign": {"agree": 3, "disagree": 0}, "on_each_pair's_order": {"agree": 3, "disagree": 0}}, "r²SCAN against PBEsol": {"on_each_member's_sign": {"agree": 3, "disagree": 0}, "on_each_pair's_order": {"agree": 3, "disagree": 0}, "mean_difference": 0.333, "mean_absolute_difference_as_percent_of_the_mean_size": 5.1, "mean_absolute_difference_in_changes_between_members_as_percent_of_their_mean_size": 12.1}, "RPBE against PBEsol": {"on_each_member's_sign": {"agree": 3, "disagree": 0}, "on_each_pair's_order": {"agree": 3, "disagree": 0}, "mean_difference": 0.3, "mean_absolute_difference_as_percent_of_the_mean_size": 4.5, "mean_absolute_difference_in_changes_between_members_as_percent_of_their_mean_size": 9.1}}}]}